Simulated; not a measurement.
{"formula": "Cu2MnSn3S8", "space_group": "R-3m", "property": "magnetic moments under pressure", "method": {"name": "r²SCAN, from cells of slightly less and more volume with the shape and atoms relaxed, at 0 K", "program": "dft", "known_error": "In our tests of r²SCAN on three strongly magnetic metals, the net moment's fall with pressure was within 12% of the measured one in two of them, but three times too small in YFe₂, and in 29 crystals whose d ln m/d ln V was 1 or more, another meta-GGA found no magnetic order in half, and typically differed by a factor of two in the rest."}, "notes": ["The values leave out spin–orbit coupling.", "The remaining notes are on the crystal's structure and ground state.", "r²SCAN can give a metal moments that are too large, or that the real one lacks, and can choose the wrong order."], "caution": "Some of these results are doubtful; see the notes after them.", "values": {"log_moment_slope_with_log_volume": 0.11, "hydrostatic_bulk_modulus_GPa": 70.5}, "structure": {"cell": {"a": 7.406, "c": 17.94}, "sites": [["Cu", "6c", 0, 0, 0.3879], ["Mn", "3a", 0, 0, 0], ["Sn", "9d", 0.5, 0, 0.5], ["S", "6c", 0, 0, 0.251], ["S", "18h", 0.1604, 0.8396, 0.0844]], "relaxed_in": "r²SCAN", "starting_structure": "a calculated one from the Materials Project"}, "ground_state": {"method": "r²SCAN", "program": "dft", "energy_above_hull_meV_per_atom": 0, "magnetic_order": "antiferromagnetic"}, "notes_on_the_results": {"notes": ["With 2% less and more volume (steps of 0.02 in ln V), and the shape and atoms relaxed, in the same magnetic order, the pressure changes by +1.58 and −1.24 GPa, which is a bulk modulus of 70.5 GPa. Each 1% of volume changes a by 0.26% and c by 0.49%.", "The integral of the spin density's size, which is 0.35 μB per atom, changes by −0.21% when squeezed and by +0.23% when stretched, so d ln m/d ln V is 0.11.", "Its elastic constants didn't settle whether the structure is mechanically stable, and these results are for it with its symmetry kept.", "The remaining notes are on the crystal's structure and ground state.", "The ground state's bands, in r²SCAN, touch or overlap only slightly, and that functional can close a real gap."]}, "run_times": {"this_property": ["r²SCAN relaxation in a fixed cell, 7 runs (28 atoms, 150 k-points, spin-polarised): from 76 s (3 steps) to 2.4 min (5 steps) on 16 vCPUs (AMD EPYC), summing to 12 min."]}}